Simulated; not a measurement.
{"formula": "CaBi2HfO6", "space_group": "R3", "property": "doping limits", "method": {"name": "r²SCAN supercells of the charged native defects, at one k-point, corrected for their size, and set against HSE06's band edges", "program": "VASP 6.6.1, with our DFT code for the band edges and the permittivity, and pydefect 0.10.1 for the correction", "known_error": "Where two crystals' limits differed by 0.75 eV or more, the one with the lower value had reached the higher measured carrier density in 26 of 26 p-type pairs, mostly against three oxides, and 36 of 47 n-type ones, and in wide gaps the limits can be too hopeful by 0.7 eV or more."}, "notes": ["The limits are from vacancies of Ca, Bi, Hf and O; interstitial Ca, Bi, Hf and O; the antisites O on Ca, O on Hf, O on Bi, Ca on O, Hf on O, Hf on Ca, Hf on Bi, Bi on O, Bi on Ca, Bi on Hf, Ca on Hf and Ca on Bi. Net charges are in brackets, with any spin. With its electrons paired, each is taken at its usual charges, or, if it has none, at growing charges of both signs, up to one that is too great for it, and beyond 4 only as far as its ions' full charges lead. Unpaired electrons are tried where one of those states has a level for them. A listed state needn't be the defect's stable one anywhere in the gap, and at a high charge may include carriers that the host traps beside it. The supercell has 60 atoms, and its images lie 10.3 Å apart. There, at one mean-value k-point, away from Γ, VASP relaxed 158 defect structures with PBEsol, and then, with r²SCAN, each defect's best at each charge that it held. A relaxation stops, often at its first step in the second functional, once it is predicted to gain under 4 meV more in the first or 8 meV in the second, and that gain is counted. One that runs out of steps may have up to 50 meV left. The size correction (after Kumagai and Oba) uses a static permittivity of 24 to 36 by axis.", "A limit is the Fermi level at which the first of these native defects costs nothing, and says nothing of whether a dopant dissolves or is shallow.", "The remaining notes are on the crystal's structure and ground state.", "With spin–orbit coupling a gap in r²SCAN is usually too narrow, so it needn't be nearer the real one than the gap without."], "values": {"host_band_gap_eV": 4.29, "p_type_limit_above_valence_band_eV": 1.51, "n_type_limit_below_conduction_band_eV": 1.9, "growth_for_these_limits": "the best for each doping"}, "structure": {"cell": {"a": 5.913, "c": 14.847}, "sites": [["Ca", "3a", 0, 0, 0], ["Bi", "3a", 0, 0, 0.2172], ["Bi", "3a", 0, 0, 0.7148], ["Hf", "3a", 0, 0, 0.5053], ["O", "9b", 0.0123, 0.4195, 0.78], ["O", "9b", 0.0284, 0.7519, 0.6079]], "relaxed_in": "r²SCAN", "starting_structure": "a calculated one from the Alexandria database"}, "ground_state": {"method": "r²SCAN", "program": "our DFT code", "energy_above_hull_meV_per_atom": 54, "magnetic_order": "none"}, "notes_on_the_results": {"notes": ["Aligned by the mean electrostatic potential, HSE06's valence-band top lies 0.50 eV below r²SCAN's, and its conduction-band bottom 0.19 eV above r²SCAN's, whose gap is 3.59 eV with the supercell's settings. These values leave out spin–orbit coupling, which narrows the ground state's gap by 0.59 eV. HSE06 can make a gap this wide too narrow, and both limits too hopeful. In our tests the limits were up to 0.7 eV too hopeful in main-group oxides and nitrides, and the gaps fell shortest in salts, while those of titanates and a tantalate were about right. The chemical potentials are bounded by the crystal's competing phases, calculated in our DFT code with r²SCAN at 0 K, and by O₂ at 1000 K and 1 bar, with free energies from CODATA and the NIST-JANAF tables. Any lower form of its own formula is ignored. These energies put the crystal 54 meV per atom above its competing phases of other formulas, so it is taken as level with them, which narrows the chemical potentials' range or fixes them. No growth is in equilibrium with so unstable a crystal. Its own atoms' chemical potentials are on average 0.05 eV higher than those that are used, and one element's may be many times that, which could shift a limit either way.", "p-type limit: 1.51 eV, counted from the valence-band top into the gap. With the Fermi level there, Hf on Ca (2+) costs nothing. This is with chemical potentials, counted from the elements at 0 K, of −5.61 eV for Ca, −1.56 eV for Bi, −9.36 eV for Hf and −1.10 eV for O, in equilibrium with O₂ gas at 1000 K and 1 bar, solid Bi₂O₃ from the Materials Project, solid CaHfO₃ from the Materials Project and solid CaBi₂O₄ from the Materials Project.", "In that growth, with the Fermi level at the valence-band top, the formation energies, in the order in which the donors would pin it, are −3.02 eV for Hf on Ca (2+), −1.30 eV for Bi on Ca (+), −3.39 eV for Bi on Ca (3+), −2.21 eV for Bi on Ca (2+, spin 1/2), −1.04 eV for Hf on Bi (+), −1.89 eV for the O vacancy (2+), −0.90 eV for Bi on Hf (+), −3.26 eV for Hf on O (7+, spin 1/2), −2.76 eV for Hf on O (6+), −2.19 eV for Bi on O (5+), −2.18 eV for interstitial Bi (5+), −1.93 eV for interstitial Hf (5+, spin 1/2), −1.37 eV for Ca on O (4+), −1.30 eV for interstitial Hf (4+), −1.14 eV for interstitial Bi (4+, spin 1/2), −0.55 eV for interstitial Bi (3+), −0.46 eV for interstitial Ca (3+, spin 1/2), −0.68 eV for Hf on O (5+, spin 1/2), −0.30 eV for Bi on O (4+, spin 1/2), 0.21 eV for interstitial Ca (2+), 1.69 eV for O on Hf (5+, spin 3/2), 1.21 eV for Ca on O (3+, spin 1/2), 1.24 eV for interstitial Hf (3+, spin 1/2), 1.99 eV for Hf on O (4+), 1.53 eV for Bi on O (3+), 2.42 eV for O on Hf (4+), 1.92 eV for O on Ca (3+, spin 1/2), 0.87 eV for the O vacancy (+, spin 1/2), 1.97 eV for interstitial Bi (2+, spin 1/2), 3.13 eV for O on Hf (3+, spin 1/2), 2.76 eV for O on Ca (2+), 3.43 eV for O on Bi (2+, spin 1/2), 3.78 eV for Ca on O (2+), 4.34 eV for O on Hf (2+), 7.21 eV for Hf on O (2+), 3.96 eV for O on Ca (+, spin 1/2), 4.07 eV for O on Bi (+, spin 1), 5.28 eV for O on Hf (+, spin 1/2), 5.69 eV for Bi on O (+), 5.88 eV for Ca on O (+, spin 1/2) and 9.17 eV for Hf on O (+, spin 1/2). For interstitial Bi (6+), a lower form of Hf on O (4+), Hf on O (3+) and Bi on O (2+) there is only a rough estimate from PBEsol, by which each would pin the Fermi level later. Hf on Ca (2+) has 6 O at 2.03 to 2.22 Å, where Ca had 6 O at 2.27 to 2.41 Å.", "n-type limit: 1.90 eV, counted from the conduction-band bottom into the gap. With the Fermi level there, Ca on Bi (−) costs nothing. This is with chemical potentials, counted from the elements at 0 K, of −4.72 eV for Ca, 0.00 eV for Bi, −7.13 eV for Hf and −2.14 eV for O, in equilibrium with elemental Bi, solid Bi₂O₃ from the Materials Project, solid CaHfO₃ from the Materials Project and solid HfO₂ from the Materials Project.", "In that growth, with the Fermi level at the conduction-band bottom, the formation energies, in the order in which the acceptors would pin it, are −1.90 eV for Ca on Bi (−), −3.27 eV for Ca on Hf (2−), −4.68 eV for the Bi vacancy (3−), −1.44 eV for Bi on Hf (−), −2.79 eV for the Ca vacancy (2−), −2.77 eV for interstitial O (2−), −5.47 eV for O on Ca (4−), −6.78 eV for O on Bi (5−), −5.41 eV for the Hf vacancy (4−), −7.67 eV for O on Hf (6−), −2.15 eV for Bi on Hf (2−, spin 1/2), −2.29 eV for O on Ca (3−, spin 1/2), −2.65 eV for O on Hf (4−), −1.98 eV for O on Bi (3−), −0.27 eV for O on Hf (3−, spin 1/2), 0.32 eV for O on Ca (2−), 0.43 eV for interstitial O (−, spin 1/2), 1.46 eV for O on Bi (2−, spin 1/2), 3.28 eV for O on Hf (2−, spin 1), 3.47 eV for O on Ca (−, spin 1/2), 3.83 eV for Bi on O (−), 4.26 eV for O on Bi (−) and 6.55 eV for O on Hf (−, spin 3/2). For O on Hf (5−), Ca on O (2−), Ca on O (4−), Ca on O (−), Ca on O (3−), Hf on O (2−), Hf on O (4−) and Bi on O (3−) there is only a rough estimate from PBEsol, by which each would pin the Fermi level later. Ca on Bi (−) has 6 O at 2.38 to 2.46 Å, where Bi had 6 O at 2.31 to 2.48 Å.", "O on Ca (4+) and O on Bi (3+) are left out, since each doesn't hold that charge here, and takes electrons from the valence band or from distant atoms. Whether a defect holds a charge was tested only in PBEsol or r²SCAN, so a state that is left out might be held with the Fermi level between r²SCAN's band edge and HSE06's.", "The remaining notes are on the crystal's structure and ground state.", "Without spin–orbit coupling, a wide gap in r²SCAN of an oxide of Bi is typically within about 10% of the measured edge of absorption."]}, "run_times": {"this_property": ["Our DFT code, r²SCAN single point (10 atoms, 4×4×4 k-mesh): 7 s on 4 vCPUs (AMD EPYC).", "Our DFT code, HSE06 single point with band energies (10 atoms, 50 k-points, bands at 2 k-points): 36 s on 16 vCPUs (AMD EPYC).", "Our DFT code, r²SCAN single point with band energies (10 atoms, 5×5×5 k-mesh, bands at 4 k-points): 10 s on 4 vCPUs (AMD EPYC).", "Our DFT code, r²SCAN DFPT Γ-point phonons, permittivity and Born charges with their ground state (10 atoms, 4×4×4 k-mesh, further k-points of its own for the field's response): 26 s on 16 vCPUs (AMD EPYC).", "pydefect, finite-size charge corrections, 229 runs: 2 to 3 s each on 4 vCPUs, summing to 9.5 min.", "Its runs, timed or not, include those on the perfect crystal, and any on an element, but not those behind its hull of competing phases."]}}